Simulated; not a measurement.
{"formula": "BaNiN", "space_group": "Pnma", "property": "a calculation that gave no result", "of": {"calculation": "magnetocrystalline anisotropy", "settings": {"functional": "r2SCAN", "self-consistent": false}}, "method": {"name": "magnetocrystalline anisotropy, for the crystal as relaxed in r²SCAN", "program": "dft"}, "notes": ["The remaining notes are on the crystal's structure and ground state.", "r²SCAN can give a metal moments that are too large, or that the real one lacks, and can choose the wrong order."], "caution": "The crystal's structure or ground state is in some doubt; see the notes after the results.", "structure": {"cell": {"a": 9.647, "b": 13.664, "c": 5.422}, "sites": [["Ba", "4c", 0.0053, 0.25, 0.0195], ["Ba", "8d", 0.1729, 0.0874, 0.4716], ["Ni", "4a", 0, 0, 0], ["Ni", "8d", 0.1444, 0.6624, 0.4387], ["N", "4c", 0.282, 0.25, 0.1512], ["N", "8d", 0.0721, 0.5769, 0.2252]], "relaxed_in": "r²SCAN", "starting_structure": "a measured one from the Crystallography Open Database"}, "ground_state": {"method": "r²SCAN", "program": "dft", "energy_above_hull_meV_per_atom": 0, "magnetic_order": "antiferromagnetic"}, "notes_on_the_results": {"notes": ["The anisotropy is not settled, since the spins' response to spin–orbit coupling comes out unstable. An unstable response may be the method's fault, or the calculated collinear order may be no minimum.", "The remaining notes are on the crystal's structure and ground state.", "Without a U, r²SCAN may turn an insulating nitride with moments into a metal: in our tests HSE06 opened a gap of over 0.3 eV in 12 of 40 such metals."]}, "run_times": {"this_calculation": ["r²SCAN single point with force-theorem magnetic anisotropy, stopped by an error, 2 runs (72 atoms, 30 k-points, spin-polarised): 51 min to 1.8 h each on 16 vCPUs.", "r²SCAN single point with force-theorem magnetic anisotropy, stopped by an error (72 atoms, 30 k-points, spin-polarised): 41 min on 32 vCPUs (AMD EPYC).", "Together these used 64 vCPU-hours."]}}